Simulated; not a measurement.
{"formula": "Zn4Ta2O9", "space_group": "P-1", "property": "electric field gradients and quadrupole couplings", "method": {"name": "r²SCAN", "program": "dft", "known_error": "In our tests on 74 crystals, 83 quadrupole couplings of various elements lay typically 10% from the measured ones, and within 25% four times in five, though small ones can be far off."}, "notes": ["The gradients are for atoms at rest. Vzz is the tensor's principal value of largest size. A coupling is the size of eQVzz/h, for the isotope's tabulated quadrupole moment Q (Stone, IAEA, INDC(NDS)-0833, 2021). A site's number counts its element's sites in the structure's order.", "Spin–orbit coupling is left out, which can move the gradients at and beside Ta. In our tests it moved some heavy elements' by next to nothing, and Bi's in Bi₂Se₃ by over half.", "The remaining notes are on the crystal's structure and ground state.", "In a wide-gap oxide of Ti, V, Nb, Ta, Mo or W, the gap in r²SCAN is typically 0 to 15% below the measured edge of absorption, by our tests."], "caution": "Some of these results are doubtful; see the notes after them.", "structure": {"cell": {"a": 8.735, "b": 8.805, "c": 10.367, "alpha": 87.17, "beta": 87.34, "gamma": 61.31}, "sites": [["Zn", "2i", 0.0068, 0.258, 0.2308], ["Zn", "2i", 0.04, 0.3441, 0.5664], ["Zn", "2i", 0.1028, 0.561, 0.0585], ["Zn", "2i", 0.2215, 0.8006, 0.2571], ["Zn", "2i", 0.3283, 0.5955, 0.5453], ["Zn", "2i", 0.3394, 0.0641, 0.0695], ["Zn", "2i", 0.3611, 0.6738, 0.9613], ["Zn", "2i", 0.4283, 0.8951, 0.4522], ["Ta", "1a", 0, 0, 0], ["Ta", "1b", 0, 0, 0.5], ["Ta", "2i", 0.3068, 0.002, 0.7423], ["Ta", "2i", 0.3251, 0.3538, 0.2969], ["Ta", "2i", 0.3328, 0.3532, 0.8009], ["O", "2i", 0.0898, 0.0483, 0.3373], ["O", "2i", 0.0926, 0.7593, 0.9417], ["O", "2i", 0.0969, 0.056, 0.8372], ["O", "2i", 0.1166, 0.7537, 0.446], ["O", "2i", 0.1267, 0.4128, 0.9074], ["O", "2i", 0.1259, 0.4076, 0.4061], ["O", "2i", 0.218, 0.5631, 0.701], ["O", "2i", 0.2233, 0.9527, 0.5829], ["O", "2i", 0.2228, 0.2639, 0.1712], ["O", "2i", 0.2303, 0.9139, 0.078], ["O", "2i", 0.2378, 0.572, 0.2019], ["O", "2i", 0.2407, 0.2351, 0.6728], ["O", "2i", 0.4099, 0.0869, 0.8798], ["O", "2i", 0.4364, 0.4216, 0.9253], ["O", "2i", 0.442, 0.7668, 0.813], ["O", "2i", 0.4527, 0.4008, 0.4247], ["O", "2i", 0.4542, 0.7534, 0.3108], ["O", "2i", 0.4631, 0.0924, 0.3756]], "relaxed_in": "r²SCAN", "starting_structure": "a calculated one from the Materials Project"}, "values": {"sites": {"Zn1": {"Vzz_1e21_V_per_m2": 6.06, "asymmetry": 0.36, "Vzz_axis": "at 82° to its shortest bond (to O)", "isotope": "67Zn", "quadrupole_coupling_size_MHz": 17.9, "highest_NQR_line_MHz": 5.23}, "Zn2": {"Vzz_1e21_V_per_m2": 4.92, "asymmetry": 0.57, "Vzz_axis": "at 82° to its shortest bond (to O)", "isotope": "67Zn", "quadrupole_coupling_size_MHz": 14.5, "highest_NQR_line_MHz": 4.12}, "Zn3": {"Vzz_1e21_V_per_m2": 5.55, "asymmetry": 0.9, "Vzz_axis": "at 72° to its shortest bond (to O)", "isotope": "67Zn", "quadrupole_coupling_size_MHz": 16.4, "highest_NQR_line_MHz": 4.4}, "Zn4": {"Vzz_1e21_V_per_m2": -2.39, "asymmetry": 0.19, "Vzz_axis": "towards a neighbouring O", "isotope": "67Zn", "quadrupole_coupling_size_MHz": 7.05, "highest_NQR_line_MHz": 2.1}, "Zn5": {"Vzz_1e21_V_per_m2": 6.2, "asymmetry": 0.47, "Vzz_axis": "at 71° to its shortest bond (to O)", "isotope": "67Zn", "quadrupole_coupling_size_MHz": 18.3, "highest_NQR_line_MHz": 5.27}, "Zn6": {"Vzz_1e21_V_per_m2": -5.27, "asymmetry": 0.88, "Vzz_axis": "towards a neighbouring O", "isotope": "67Zn", "quadrupole_coupling_size_MHz": 15.5, "highest_NQR_line_MHz": 4.19}, "Zn7": {"Vzz_1e21_V_per_m2": 3.1, "asymmetry": 0.94, "Vzz_axis": "at 43° to its shortest bond (to O)", "isotope": "67Zn", "quadrupole_coupling_size_MHz": 9.13, "highest_NQR_line_MHz": 2.44}, "Zn8": {"Vzz_1e21_V_per_m2": 8.38, "asymmetry": 0.87, "Vzz_axis": "at 85° to its shortest bond (to O)", "isotope": "67Zn", "quadrupole_coupling_size_MHz": 24.7, "highest_NQR_line_MHz": 6.67}, "Ta1": {"Vzz_1e21_V_per_m2": -16.9, "asymmetry": 0.78, "isotope": "181Ta", "quadrupole_coupling_size_MHz": 1296, "highest_NQR_line_MHz": 260}, "Ta2": {"Vzz_1e21_V_per_m2": -31.5, "asymmetry": 0.37, "isotope": "181Ta", "quadrupole_coupling_size_MHz": 2412, "highest_NQR_line_MHz": 510}, "Ta3": {"Vzz_1e21_V_per_m2": -19.1, "asymmetry": 0.68, "isotope": "181Ta", "quadrupole_coupling_size_MHz": 1461, "highest_NQR_line_MHz": 298}, "Ta4": {"Vzz_1e21_V_per_m2": -16.4, "asymmetry": 0.8, "isotope": "181Ta", "quadrupole_coupling_size_MHz": 1254, "highest_NQR_line_MHz": 250}, "Ta5": {"Vzz_1e21_V_per_m2": -27.2, "asymmetry": 0.91, "isotope": "181Ta", "quadrupole_coupling_size_MHz": 2083, "highest_NQR_line_MHz": 407}, "O1": {"Vzz_1e21_V_per_m2": 4.16, "asymmetry": 0.55, "isotope": "17O", "quadrupole_coupling_size_MHz": 2.58, "highest_NQR_line_MHz": 0.734}, "O2": {"Vzz_1e21_V_per_m2": -2.37, "asymmetry": 1.0, "isotope": "17O", "quadrupole_coupling_size_MHz": 1.47, "highest_NQR_line_MHz": 0.389}, "O3": {"Vzz_1e21_V_per_m2": 1.43, "asymmetry": 0.75, "isotope": "17O", "quadrupole_coupling_size_MHz": 0.886, "highest_NQR_line_MHz": 0.244}, "O4": {"Vzz_1e21_V_per_m2": 3.94, "asymmetry": 0.57, "isotope": "17O", "quadrupole_coupling_size_MHz": 2.44, "highest_NQR_line_MHz": 0.693}, "O5": {"Vzz_1e21_V_per_m2": -3.46, "asymmetry": 0.29, "isotope": "17O", "quadrupole_coupling_size_MHz": 2.14, "highest_NQR_line_MHz": 0.633}, "O6": {"Vzz_1e21_V_per_m2": -3.91, "asymmetry": 0.18, "isotope": "17O", "quadrupole_coupling_size_MHz": 2.42, "highest_NQR_line_MHz": 0.722}, "O7": {"Vzz_1e21_V_per_m2": -4.0, "asymmetry": 0.61, "isotope": "17O", "quadrupole_coupling_size_MHz": 2.48, "highest_NQR_line_MHz": 0.699}, "O8": {"Vzz_1e21_V_per_m2": -1.84, "asymmetry": 0.54, "isotope": "17O", "quadrupole_coupling_size_MHz": 1.14, "highest_NQR_line_MHz": 0.325}, "O9": {"Vzz_1e21_V_per_m2": -4.05, "asymmetry": 0.34, "isotope": "17O", "quadrupole_coupling_size_MHz": 2.5, "highest_NQR_line_MHz": 0.735}, "O10": {"Vzz_1e21_V_per_m2": 3.88, "asymmetry": 0.51, "isotope": "17O", "quadrupole_coupling_size_MHz": 2.4, "highest_NQR_line_MHz": 0.689}, "O11": {"Vzz_1e21_V_per_m2": -3.57, "asymmetry": 0.92, "isotope": "17O", "quadrupole_coupling_size_MHz": 2.21, "highest_NQR_line_MHz": 0.593}, "O12": {"Vzz_1e21_V_per_m2": 4.45, "asymmetry": 0.52, "isotope": "17O", "quadrupole_coupling_size_MHz": 2.75, "highest_NQR_line_MHz": 0.788}, "O13": {"Vzz_1e21_V_per_m2": 2.63, "asymmetry": 0.47, "isotope": "17O", "quadrupole_coupling_size_MHz": 1.63, "highest_NQR_line_MHz": 0.469}, "O14": {"Vzz_1e21_V_per_m2": -3.58, "asymmetry": 0.63, "isotope": "17O", "quadrupole_coupling_size_MHz": 2.21, "highest_NQR_line_MHz": 0.623}, "O15": {"Vzz_1e21_V_per_m2": 3.7, "asymmetry": 0.48, "isotope": "17O", "quadrupole_coupling_size_MHz": 2.29, "highest_NQR_line_MHz": 0.659}, "O16": {"Vzz_1e21_V_per_m2": -3.42, "asymmetry": 0.23, "isotope": "17O", "quadrupole_coupling_size_MHz": 2.12, "highest_NQR_line_MHz": 0.629}, "O17": {"Vzz_1e21_V_per_m2": -3.72, "asymmetry": 0.51, "isotope": "17O", "quadrupole_coupling_size_MHz": 2.3, "highest_NQR_line_MHz": 0.661}, "O18": {"Vzz_1e21_V_per_m2": 2.89, "asymmetry": 0.37, "isotope": "17O", "quadrupole_coupling_size_MHz": 1.79, "highest_NQR_line_MHz": 0.524}}}, "ground_state": {"method": "r²SCAN", "program": "dft", "energy_above_hull_meV_per_atom": 29, "magnetic_order": "none"}, "notes_on_the_results": {"notes": ["Where the asymmetry is near 1, Vzz's sign and axis say little."]}, "run_times": {"this_property": ["r²SCAN single point with electric field gradients (60 atoms, 75 k-points): 61 s on 16 vCPUs (AMD EPYC)."]}}